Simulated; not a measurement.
{"series": "Wet etching by H₂O₂, as an oxidant, with 1 further water molecule: Si(GeH₃)–GeH₃, with H or OH on the centre", "what_changes": "the number of OH groups on the centre", "about": "These values are gathered from the members' own records, and the series may have further members that aren't given here. A pair of members is compared in the methods that have both. The methods disagree on it if two put it in opposite orders, each by more than any stated margin, and it's otherwise too close to tell if one is within that margin. Signs are counted likewise. A percentage is null where the mean size is within the margin. Agreement between methods doesn't show that they're right.", "quantities": [{"quantity": "the free-energy barrier at 25 °C, in kJ/mol, as the largest rise from the separate reactants, their complex or an intermediate", "methods_and_checks": ["Each cluster is a free molecule, whose name gives the bond that breaks after a dash, or as atoms 1 and 2 of its SMILES, and one step's rate isn't a film's etch rate. The functionals' values are def2-TZVPD single points by PySCF 2.15.1, in SMD water unless another continuum is named, on B3LYP-D4's structures, which a learned potential proposed, and with B3LYP-D4's vibrations. Any CCSD(T) is Psi4 1.11's DLPNO, with MP2's correction to the basis limit and ωB97M-V's solvation. The separate reactants are the cluster alone, and the etchant with its waters, each at 1 mol/L but for water, which is pure. Every method's barrier is along the path whose top is the lowest found by ωB97M-V, though it may start from a minimum beside that path, and every method's highest free energy is on that same path, which needn't be the lowest by the other methods. These calculations missed their check against measurements. ωB97M-V's barriers are 13 kJ/mol (17%) off on average for molecules in water, and order 49 of 53 clearly different pairs rightly, but its differences are about as far off as the measured ones are large. Against films' etch rates it's 27 kJ/mol (30%) off for Si, Ge and their compounds, and 44 (54%) too low for metals' oxides. It orders only 24 of 35 clear pairs of films rightly, and wrongly makes nitride faster than silica in dilute HF, and Ge slower than Si in H₂O₂.", "In our oxidations by peroxides, ωB97M-V is on average 14 kJ/mol (about 12% of the barrier) above CCSD(T) at 100 highest saddles whose O–O is over 1.7 Å, by up to 49, but on average level with it at 292 shorter ones. So a barrier with a long O–O is probably too high, and its choice between two mechanisms with unlike O–O lengths is unreliable.", "The products' complex is the lowest oxidised form that was found, which may lie further steps beyond the last saddle."], "members": [{"member": "SiH₂(GeH₃)–GeH₃", "note": "Oxidation in one step.", "ωB97M-V": 139.7, "PBE0-D3(BJ)": 142.2, "r²SCAN-D4": 133.6, "LC-ωPBE-D3(BJ)": 149.7, "CCSD(T)": 151.1, "ωB97M-V in C-PCM": 148.2}, {"member": "Si(GeH₃)(OH)₂–GeH₃", "note": "Oxidation in several steps.", "ωB97M-V": 105.4, "PBE0-D3(BJ)": 102.0, "LC-ωPBE-D3(BJ)": 116.5, "ωB97M-V in C-PCM": 106.5}]}, {"quantity": "the path's highest free energy above the separate reactants at 25 °C, in kJ/mol", "methods_and_checks": ["Each cluster is a free molecule, whose name gives the bond that breaks after a dash, or as atoms 1 and 2 of its SMILES, and one step's rate isn't a film's etch rate. The functionals' values are def2-TZVPD single points by PySCF 2.15.1, in SMD water unless another continuum is named, on B3LYP-D4's structures, which a learned potential proposed, and with B3LYP-D4's vibrations. Any CCSD(T) is Psi4 1.11's DLPNO, with MP2's correction to the basis limit and ωB97M-V's solvation. The separate reactants are the cluster alone, and the etchant with its waters, each at 1 mol/L but for water, which is pure. Every method's barrier is along the path whose top is the lowest found by ωB97M-V, though it may start from a minimum beside that path, and every method's highest free energy is on that same path, which needn't be the lowest by the other methods. These calculations missed their check against measurements. ωB97M-V's barriers are 13 kJ/mol (17%) off on average for molecules in water, and order 49 of 53 clearly different pairs rightly, but its differences are about as far off as the measured ones are large. Against films' etch rates it's 27 kJ/mol (30%) off for Si, Ge and their compounds, and 44 (54%) too low for metals' oxides. It orders only 24 of 35 clear pairs of films rightly, and wrongly makes nitride faster than silica in dilute HF, and Ge slower than Si in H₂O₂.", "In our oxidations by peroxides, ωB97M-V is on average 14 kJ/mol (about 12% of the barrier) above CCSD(T) at 100 highest saddles whose O–O is over 1.7 Å, by up to 49, but on average level with it at 292 shorter ones. So a barrier with a long O–O is probably too high, and its choice between two mechanisms with unlike O–O lengths is unreliable.", "The products' complex is the lowest oxidised form that was found, which may lie further steps beyond the last saddle."], "members": [{"member": "SiH₂(GeH₃)–GeH₃", "ωB97M-V": 139.7, "PBE0-D3(BJ)": 142.2, "r²SCAN-D4": 133.6, "LC-ωPBE-D3(BJ)": 149.7, "CCSD(T)": 151.1, "ωB97M-V in C-PCM": 148.2}, {"member": "Si(GeH₃)(OH)₂–GeH₃", "ωB97M-V": 105.4, "PBE0-D3(BJ)": 102.0, "LC-ωPBE-D3(BJ)": 116.5, "ωB97M-V in C-PCM": 106.5}]}, {"quantity": "the free energy of the whole reaction with the neutral reagent, between separate molecules with no explicit water at 25 °C, in kJ/mol", "methods_and_checks": ["Each cluster is a free molecule, whose name gives the bond that breaks after a dash, or as atoms 1 and 2 of its SMILES, and one step's rate isn't a film's etch rate. The functionals' values are def2-TZVPD single points by PySCF 2.15.1, in SMD water unless another continuum is named, on B3LYP-D4's structures, which a learned potential proposed, and with B3LYP-D4's vibrations. Any CCSD(T) is Psi4 1.11's DLPNO, with MP2's correction to the basis limit and ωB97M-V's solvation. The separate reactants are the cluster alone, and the etchant with its waters, each at 1 mol/L but for water, which is pure.", "Against eight measured equilibria, ωB97M-V's net reactions are 28 kJ/mol (109%) too favourable for the four in which HF replaces a borate's OH, and 6 (47%) off on average for the rest."], "members": [{"member": "SiH₂(GeH₃)–GeH₃", "ωB97M-V": -418.2, "PBE0-D3(BJ)": -396.6, "r²SCAN-D4": -407.6, "LC-ωPBE-D3(BJ)": -411.7, "CCSD(T)": -424.5, "ωB97M-V in C-PCM": -415.4}, {"member": "Si(GeH₃)(OH)₂–GeH₃", "ωB97M-V": -470.1, "PBE0-D3(BJ)": -449.2, "r²SCAN-D4": -461.9, "LC-ωPBE-D3(BJ)": -463.4, "CCSD(T)": -476.9, "ωB97M-V in C-PCM": -467.3}], "agreement": {"margin": 4.0, "all methods": {"on_each_member's_sign": {"agree": 2, "disagree": 0}, "on_each_pair's_order": {"agree": 1, "disagree": 0}}, "PBE0-D3(BJ) against ωB97M-V": {"on_each_member's_sign": {"agree": 2, "disagree": 0}, "on_each_pair's_order": {"agree": 1, "disagree": 0}, "mean_difference": 21.2, "mean_absolute_difference_as_percent_of_the_mean_size": 4.8, "mean_absolute_difference_in_changes_between_members_as_percent_of_their_mean_size": 1.3}, "r²SCAN-D4 against ωB97M-V": {"on_each_member's_sign": {"agree": 2, "disagree": 0}, "on_each_pair's_order": {"agree": 1, "disagree": 0}, "mean_difference": 9.4, "mean_absolute_difference_as_percent_of_the_mean_size": 2.1, "mean_absolute_difference_in_changes_between_members_as_percent_of_their_mean_size": 4.6}, "LC-ωPBE-D3(BJ) against ωB97M-V": {"on_each_member's_sign": {"agree": 2, "disagree": 0}, "on_each_pair's_order": {"agree": 1, "disagree": 0}, "mean_difference": 6.6, "mean_absolute_difference_as_percent_of_the_mean_size": 1.5, "mean_absolute_difference_in_changes_between_members_as_percent_of_their_mean_size": 0.4}, "CCSD(T) against ωB97M-V": {"on_each_member's_sign": {"agree": 2, "disagree": 0}, "on_each_pair's_order": {"agree": 1, "disagree": 0}, "mean_difference": -6.55, "mean_absolute_difference_as_percent_of_the_mean_size": 1.5, "mean_absolute_difference_in_changes_between_members_as_percent_of_their_mean_size": 1.0}, "ωB97M-V in C-PCM against ωB97M-V": {"on_each_member's_sign": {"agree": 2, "disagree": 0}, "on_each_pair's_order": {"agree": 1, "disagree": 0}, "mean_difference": 2.8, "mean_absolute_difference_as_percent_of_the_mean_size": 0.6, "mean_absolute_difference_in_changes_between_members_as_percent_of_their_mean_size": 0.0}}}]}